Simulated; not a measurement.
{"formula": "MnAl2", "space_group": "Fd-3m", "property": "electric field gradients and quadrupole couplings", "method": {"name": "r²SCAN", "program": "dft", "known_error": "In our tests on 74 crystals, none a known magnet or with a U, 83 quadrupole couplings lay typically 10% from the measured ones, but small ones can be far off, and in four salts with nearly degenerate d orbitals Fe's Mössbauer splittings were mostly 1.6 to 3 times too large."}, "notes": ["The gradients are for atoms at rest. Vzz is the tensor's principal value of largest size. A coupling is the size of eQVzz/h, for the isotope's tabulated quadrupole moment Q (Stone, IAEA, INDC(NDS)-0833, 2021). A site's number counts its element's sites in the structure's order.", "The remaining notes are on the crystal's structure and ground state.", "r²SCAN can give a metal moments that are too large, or that the real one lacks, and can choose the wrong order."], "caution": "Some of these results are doubtful; see the notes after them.", "structure": {"origin_choice": 2, "cell": {"a": 11.228}, "sites": [["Mn", "32e", 0.2148, 0.2148, 0.2148], ["Al", "16c", 0, 0, 0], ["Al", "48f", 0.4285, 0.125, 0.125]], "relaxed_in": "r²SCAN", "starting_structure": "a calculated one from the Alexandria database"}, "values": {"sites": {"Mn": {"Vzz_1e21_V_per_m2": -3.03, "asymmetry": 0.55, "isotope": "55Mn", "quadrupole_coupling_size_MHz": 24.2, "highest_NQR_line_MHz": 6.88}, "Al1": {"Vzz_1e21_V_per_m2": -3.65, "asymmetry": 0.14, "Vzz_axis": "along ⟨111⟩", "isotope": "27Al", "quadrupole_coupling_size_MHz": 12.9, "highest_NQR_line_MHz": 3.86}, "Al2": {"Vzz_1e21_V_per_m2": -3.01, "asymmetry": 0.45, "Vzz_axis": "along ⟨110⟩ (towards a neighbouring Mn)", "isotope": "27Al", "quadrupole_coupling_size_MHz": 10.7, "highest_NQR_line_MHz": 3.09}}}, "ground_state": {"method": "r²SCAN", "program": "dft", "energy_above_hull_meV_per_atom": 73, "magnetic_order": "antiferromagnetic"}, "notes_on_the_results": {"notes": ["By Löwdin's projections, Al1's p orbital along the axis of Vzz holds 0.98 electrons, and the two across it 0.73 each on average; Al2's p orbital along the axis of Vzz holds 0.84 electrons, and the two across it 0.70 each on average. These counts move charge from anions to cations, so they compare only between sites with like neighbours, and to about 0.03 electron. In our tests such counts followed large changes of a gradient, but not always those of about 10%.", "At Mn, a coarser mesh of k-points may change the gradient by up to a quarter, or by 0.04 × 10²¹ V/m² where it is small.", "The gradients are those of the magnetic state, whose order, uneven filling of the orbitals or slight distortion can give a site a gradient or an asymmetry that the structure's symmetry forbids. Where it makes a site's atoms differ, the largest is given. Vzz runs from −3.01 to −2.22 at Al2 and from −3.03 to +2.03 at Mn. An NQR line leaves out the hyperfine field of that order, which would split it.", "The remaining notes are on the crystal's structure and ground state.", "Another structure of this formula, one from Alexandria in space group I4/mmm, lies 25 meV per atom below the crystal.", "In its magnetic order, a distortion strains the crystal by up to 1.8% and shifts atoms by up to 0.07 Å, which is averaged out in the structure that is given."]}, "run_times": {"this_property": ["r²SCAN single point with electric field gradients, 2 runs (48 atoms, spin-polarised): 72 s (90 k-points) and 2.6 min (150 k-points) on 16 vCPUs (Intel Xeon).", "r²SCAN single point (48 atoms, 256 k-points, spin-polarised): 4.1 min on 16 vCPUs (Intel Xeon).", "Together these used 2.1 vCPU-hours."]}}